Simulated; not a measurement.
{"formula": "Ti3Al5", "space_group": "Cmmm", "property": "orbital make-up of the electronic states", "method": {"name": "r²SCAN, with Löwdin's projections of the states", "program": "our DFT code", "known_error": "In our tests on 61 crystals, our DFT code and VASP agreed within 0.05 eV on a centre and 1 point on a share nine times in ten, but another choice of orbitals often changes a share by 10 to 60% of itself, and typically moves a centre by 0.1 eV, or by 0.3 for an early metal's d and 0.7 for a metal's p."}, "notes": ["Our DFT code projects the states on free atoms' orbitals, made orthogonal by Löwdin's method, and our own script averages over energy, so counts and shares are approximate.", "A shell's centre is the mean energy of the middle 80% of its filled states, over all its element's atoms, and its marks are the means around their 10% and 90% points. Its count includes its share of the bonds, so a formally empty shell has one too.", "Energies are from the Fermi level, and states are counted down to −17 eV. A shell may have gaps between its marks, so its centre is a mean and needn't be a level. Weight in a distant band can pull a mark far out, and the centre too.", "Densities of states are of both spins, and are converged to about 5%, except beside narrow peaks and in dips. Those at the Fermi level are averaged over about 0.1 eV, so beside a steep edge they take in its tail.", "The rest of the states lies in shells that aren't named, such as most elements' outer s, or in no orbital, as between the atoms. Most metals' empty p shells aren't projected on, so their neighbours' counts and shares take in part of that weight."], "caution": "The crystal's structure or ground state is in some doubt; see the notes after the results.", "structure": {"cell": {"a": 7.928, "b": 8.216, "c": 3.9}, "sites": [["Ti", "2a", 0, 0, 0], ["Ti", "4h", 0.2574, 0, 0.5], ["Al", "2b", 0.5, 0, 0], ["Al", "4e", 0.25, 0.25, 0], ["Al", "4j", 0, 0.2427, 0.5]], "relaxed_in": "r²SCAN", "starting_structure": "a calculated one from the Alexandria database"}, "values": {"filled_shells": {"Ti 3d": {"electrons_per_atom": 3.0, "centre_eV": -1.55, "lower_mark_eV": -4.2, "upper_mark_eV": -0.3}, "Al 3p": {"electrons_per_atom": 2.3, "centre_eV": -3.51, "lower_mark_eV": -7.5, "upper_mark_eV": -1.0}}, "states_at_the_fermi_level_per_eV_per_atom": 0.53, "mean_states_per_eV_per_atom_in_ranges_from_the_fermi_level": {"−1.5 to 0 eV": 0.61, "−0.3 to 0 eV": 0.57, "0 to 0.3 eV": 0.55, "0 to 1.5 eV": 0.67}, "shares_at_the_fermi_level_percent": {"Ti 3d": 74, "Al 3p": 16, "the rest": 11}, "states_at_the_fermi_level_per_eV_per_atom_of_its_element": {"Ti 3d": 1.05, "Al 3p": 0.13}}, "ground_state": {"method": "r²SCAN", "program": "our DFT code", "energy_above_hull_meV_per_atom": 38, "magnetic_order": "ferromagnetic"}, "notes_on_the_results": {"notes": ["Within 1.5 eV of the Fermi level the density of states, per eV and atom and averaged over about 0.1 eV, is highest (0.88) at +1.25 eV. Within 1.5 eV of the Fermi level it is lowest (0.53) at the Fermi level.", "The remaining notes are on the crystal's structure and ground state.", "Another structure of this formula, one from Alexandria in space group I4/mmm, lies 30 meV per atom below the crystal.", "DFT often gives a metal weak moments that the real one lacks, so this one's may not be real."]}, "run_times": {"this_property": ["Our DFT code, r²SCAN single point with density of states (8 atoms, 324 k-points, 2,448-point k-mesh for the density of states, spin-polarised): 38 s on 16 vCPUs (Intel Xeon)."]}}